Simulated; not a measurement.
{"formula": "Ti2Pd3Au", "space_group": "P4mm", "property": "optical response and colour of a metal", "method": {"name": "r²SCAN", "program": "dft", "known_error": "In our tests on 21 metals, its reflectance near 633 nm missed the measured one by 4 percentage points in the median, but by 19 to 28 in copper, TiN and AuAl₂, and in an earlier test by 38 in VN."}, "notes": ["The spectrum is that of independent particles, without local fields or spin–orbit coupling. The free electrons' damping isn't calculated, but taken as 0.1 eV. The transitions between bands are smeared by 0.1 eV, and their lifetimes, which would smooth peaks and dips, are left out.", "A reflectance is a flat surface's at normal incidence, and the colour is that of its mirror reflection in daylight. They and ε are means over polarisations. The film is free-standing and has that mean ε, and the sunlight is AM1.5G. The sphere is far smaller than the wavelength, and a value for a range is a mean over photon energy.", "The lowest plasmon is taken as the first energy at which ε₁ rises through zero with an ε₂ under 2, or under 5 if that zero is sharp. The strongest peak of energy loss can lie far higher. Over 8 eV ε₁ often grazes zero, so the plasmon can be many eV wide, and another zero could have counted. Its energy hasn't been tested against measurement."], "values": {"unscreened_plasma_energy_of_free_electrons_eV": 3.84, "least_unscreened_plasma_energy_over_polarisations_eV": 2.88, "polarisation_of_plasmon_and_onset": "across c", "lowest_plasmon_eV": 10.83, "interband_onset_eV": null, "reflectance_percent": {"450 nm": 51, "550 nm": 50, "633 nm": 49, "650 nm": 49}, "permittivity_at_633_nm": {"ε1": 13, "ε2": 21}, "interband_ε2": {"0.5 eV": 37, "0.75 eV": 18, "1 eV": 15, "1.25 eV": 15, "1.5 eV": 14, "2 eV": 21, "3 eV": 24, "5 eV": 9.0}, "colour_CIELAB": {"L*": 76, "a*": -1, "b*": -1, "C*": 2}, "sunlight_absorbed_by_an_opaque_piece_percent": 48, "daylight_through_a_10_nm_film_percent": 19, "width_of_hyperbolic_range_eV": 0.0, "absorption_of_a_small_sphere_in_water_um2_per_um3": {"400 to 700 nm": 8.3, "700 to 1350 nm": 4.8}, "mean_interband_ε2_from_800_to_2500_nm": 18}, "structure": {"cell": {"a": 3.307, "c": 8.557}, "sites": [["Ti", "1a", 0, 0, 0], ["Ti", "1b", 0.5, 0.5, 0.4849], ["Pd", "1a", 0, 0, 0.3285], ["Pd", "1a", 0, 0, 0.6448], ["Pd", "1b", 0.5, 0.5, 0.1487], ["Au", "1b", 0.5, 0.5, 0.8274]], "relaxed_in": "r²SCAN", "starting_structure": "a guess, made by putting other elements into another crystal's structure, and relaxing or resizing it with learned potentials"}, "ground_state": {"method": "r²SCAN", "program": "dft", "energy_above_hull_meV_per_atom": 0, "magnetic_order": "none"}, "notes_on_the_results": {"notes": ["The free electrons' plasma energy is 3.84 eV (4.2 across c and 2.9 along c). The plasmon is given for light polarised across c, where the crystal conducts best. That polarisation's ε₁ first rises through zero at 1.00 eV, but with an ε₂ of 20 that is too damped to count as a plasmon. The lowest zero that is sharp, or has little loss, is the plasmon at 10.83 eV.", "Up to 8 eV, the mean ε₂ of the transitions between bands has a local peak of 28 at 3.2 eV. For light polarised across c, the ε₂ of the transitions between bands is already over 1 at 0.3 eV, the lowest energy that is looked at, so no onset is given. A clear window, in which it stays under 1 just above the plasmon, is looked for only where the plasmon lies under 5 eV.", "At 633 nm, by axis, ε is 13 + 17i across c and 13 + 30i along c. Depending on the polarisation, it reflects 46% across c and 56% along c, a contrast of 10 points.", "Between 0.5 and 5 eV, a small sphere of it in water absorbs with its most prominent peak at 1.34 eV, where its cross-section for each volume is 5.4 μm² per μm³ and ε is 4.9 + 16i for the polarisation that absorbs most. By 5 eV that cross-section has risen further, to 57. The sphere's plasmon needs ε₁ near −3.5 and a small ε₂.", "From 0.76 eV to 0.99 eV, ε₁ is negative for one polarisation and positive for another. But to count as hyperbolic it has to be larger in size than ε₂ in both, and no such range is 0.05 eV wide. Within that stretch it comes nearest at 0.83 eV, where ε is −11 + 20i across c and 5.3 + 11i along c."]}, "run_times": {"this_property": ["r²SCAN single point with independent-particle optics (6 atoms, 648 k-points, 324-point k-mesh for the optics, 104 bands, k·p interpolation between the k-points): 64 s on 4 vCPUs (AMD EPYC)."]}}